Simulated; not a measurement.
{"formula": "Sr3Ti2O7", "space_group": "I4/mmm", "property": "point defect", "of": {"defect": "O vacancy", "site": ["O", "2b", 0, 0, 0.5]}, "method": {"name": "HSE06 supercell at one k-point, with the atoms relaxed from where r²SCAN left them after a search in PBEsol, and corrected for its size, with r²SCAN's changes of energy in a larger supercell of 240 atoms", "program": "VASP 6.6.1, with our DFT code for the band gap and the permittivities, and pydefect 0.10.1 for the correction", "known_error": "Seven anion vacancies' levels were 0.5 eV from measured ones on average; those tests had no larger supercell and no relaxation in the hybrid."}, "notes": ["An element's sites are numbered in the order in which the structure lists them.", "A shallow level's depth isn't the hybrid's own, since the model takes its mass and permittivity from the study in r²SCAN. In such a compound of Ti, HSE06's gap may be too wide as well as too narrow, and the levels' depths err with it.", "The remaining notes are on the crystal's structure and ground state.", "The gap in r²SCAN is typically 20 to 30% too narrow, by our tests."], "caution": "Some of these results are doubtful; see the notes after them.", "structure": {"cell": {"a": 3.902, "c": 20.343}, "sites": [["Sr", "2a", 0, 0, 0], ["Sr", "4e", 0, 0, 0.1843], ["Ti", "4e", 0, 0, 0.4024], ["O", "2b", 0, 0, 0.5], ["O", "4e", 0, 0, 0.3064], ["O", "8g", 0, 0.5, 0.0961]], "relaxed_in": "r²SCAN", "starting_structure": "a measured one from the Crystallography Open Database"}, "values": {"host_band_gap_eV": 3.46, "stable_charges": [2, 1, 0], "further_charges_may_be_stable": true, "transition_levels": [{"charges": "+2/+1", "above_valence_band_eV": 3.46, "below_conduction_band_eV": 0.0, "kind": "shallow donor"}, {"charges": "+1/0", "above_valence_band_eV": 3.46, "below_conduction_band_eV": 0.0, "kind": "shallow donor"}]}, "ground_state": {"method": "r²SCAN", "program": "our DFT code", "energy_above_hull_meV_per_atom": 0, "magnetic_order": "none"}, "notes_on_the_results": {"notes": ["Charges from +2 to 0 were calculated, in a supercell of 108 atoms whose images lie 11.7 Å apart. There, at one mean-value k-point, away from Γ, VASP relaxed 16 defect structures with PBEsol, and then, with r²SCAN, the best at each charge that the defect held. A relaxation stops, often at its first step in the second functional, once it is predicted to gain under 4 meV more in the first or 8 meV in the second, and that gain is counted. One that runs out of steps may have up to 50 meV left. The size correction (after Kumagai and Oba) uses a static permittivity of 28 to 183 by axis. Each of three sites of O had its own search through the charges. The numbers here are for the site O1, on which the defect costs least in r²SCAN, to within 0.1 eV, in mid-gap.", "VASP then relaxed the perfect cell and two of the defect's structures in HSE06, on the same lattice. The perfect cell's atoms moved by up to 0.01 Å, which gained 0.03 eV, and the defect's structures were given the same moves beforehand. The valence-band top is the perfect cell's highest level, moved by r²SCAN's step from its k-point to the true top. The gap of 3.46 eV is HSE06's by our DFT code on r²SCAN's structure, plus the 0.02 eV by which relaxing widened it at the cell's k-point.", "With r²SCAN, VASP also relaxed the states that are stable or nearly so in a larger supercell, of 240 atoms whose images lie 15.3 Å apart, and corrected them likewise. That changed their energies by +0.02 eV at +2. HSE06 wasn't run in that cell, and its energies at those charges are given the same changes.", "As the Fermi level rises through the gap, the defect's charge goes from +2 to +1, then 0. (+2/+1) is shallow: no deeper state of its electron was found, and a hydrogen-like model with a calculated band mass of 0.66 free-electron masses binds it by under 0.01 eV. (+1/0) is shallow: no deeper state of its electron was found, and a hydrogen-like model with a calculated band mass of 0.66 free-electron masses binds it by under 0.01 eV. No negative state was found to be stable in the gap.", "Counting from the valence-band top, the study from r²SCAN's energies, in HSE06's gap of 3.44 eV on r²SCAN's structure, has (+2/+1) shallow, under 0.01 eV from the conduction-band bottom by a hydrogen-like model; (+1/0) shallow, under 0.01 eV from the conduction-band bottom by a hydrogen-like model.", "At a charge of +2, its 2 nearest Ti (at first 1.98 Å away) move about 0.2 Å outwards.", "In HSE06 some of the charge is in a band at a charge of +1, so that state is left out.", "The defect's own relaxation in HSE06 gained 0.02 eV at +2.", "No run was made at a negative charge, since the search stops where PBEsol shows no level of the defect's own for more electrons, so such a state isn't ruled out.", "The levels on the other sites are only for information, and are from r²SCAN's energies in the first supercell, counted from HSE06's valence-band top. On O3 it costs 0.62 eV more in mid-gap, and has (+2/+1) shallow, under 0.01 eV from the conduction-band bottom by a hydrogen-like model; (+1/0) shallow, under 0.01 eV from the conduction-band bottom by a hydrogen-like model. On O2 it costs 0.86 eV more in mid-gap, and has (+2/+1) shallow, under 0.01 eV from the conduction-band bottom by a hydrogen-like model; (+1/0) shallow, under 0.01 eV from the conduction-band bottom by a hydrogen-like model.", "These further numbers aren't settled. A state at a charge of +1 isn't counted, since some of the charge is in a band. If it is counted, then by HSE06's own states, at +2 and +1, (+2/+1) lies 0.01 eV below the conduction-band bottom. The energy of so spread an electron depends on the cell. At its one k-point, the perfect crystal's lowest empty level lies 0.17 eV above the conduction-band bottom, and the electron gains up to 0.09 eV by exchange with itself."]}, "run_times": {"this_property": ["Our DFT code, r²SCAN single point (12 atoms, 64 k-points): 7 s on 4 vCPUs (AMD EPYC).", "Our DFT code, HSE06 single point with band energies (12 atoms, 64 k-points, bands at 4 k-points): 12 min on 16 vCPUs (AMD EPYC).", "Our DFT code, r²SCAN single point with band energies (12 atoms, 144 k-points, bands at 4 k-points): 9 s on 4 vCPUs (AMD EPYC).", "Our DFT code, r²SCAN DFPT Γ-point phonons, permittivity and Born charges with their ground state (12 atoms, 100 k-points, further k-points of its own for the field's response): 16 s on 16 vCPUs (AMD EPYC).", "pydefect, finite-size charge corrections, 17 runs: 2 to 4 s each on 4 vCPUs (AMD EPYC), summing to 49 s.", "Its runs, timed or not, include those on the perfect crystal, and the semilocal search for the defect's structures."]}}